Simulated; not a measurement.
{"material": "amorphous Nb₄₀Ta₃₀Ti₃₀ oxide", "family": "optical oxide films and glasses", "design": {"base": "Ti", "second": "Nb", "second_percent": 40, "third": "Ta", "third_percent": 30, "fourth": null, "fourth_percent": 0}, "nominal_atomic_percent": {"Nb": 11.94, "O": 70.15, "Ta": 8.96, "Ti": 8.96}, "method": "One cell of this glass, which learned potentials quenched from the melt and DFT then relaxed. One cell's values scatter about the glass's. Springs kept the hot anions from pairing. So fast a quench leaves more disorder than a real glass has, and the composition may really crystallise or unmix. VASP then calculated the cells in r²SCAN+rVV10 at one k-point, without spin. A cell counts as relaxed if no force is over 0.15 eV/Å. A learned potential proposes how the ions follow a strain or a field, and directions in which it slides are pinned. That can leave one cell's modulus a fifth too high. The moduli are Voigt's averages, an upper bound. Neighbours are counted within 1.32 times the cation's usual distance to its three nearest anions, and their means are over the cations. The mean bond length averages each kind of bond's median. The formation energy is from the elements' crystals and molecules, whose runs had their own cutoff and k-meshes, with no correction. The electrons' responses are plain r²SCAN's. The spectrum is of independent electrons on a finer mesh, with the empty bands raised by HSE06's shift. Tauc's line is fitted where α is 30,000 to 200,000 per cm, and no gap is given where it ends well below the cells' lowest transitions. The index is at 633 nm, from ε∞ in a finite field, with that spectrum's dispersion.", "check_against_measurements": {"summary": "Against measurements on dense films and bulk glasses of oxides and oxynitrides, this method's mean error, and its root-mean-square error in a change, were: density 1% low and 5% (45 cases); Young's modulus 18% low and 21% (29 cases); index 1% high and 3% (34 cases); dielectric constant κ 3% low and 37% (76 cases); Tauc gap 13% low and 23% (31 cases, and 1 with no value). Over amorphous materials of all sorts, they were 1% high and 2% for 50 bond lengths, and 1% high and 13% for 53 coordination numbers. No formation energy or thermal conductivity was compared.", "properties": {"density": {"bar": "met", "least_change_taken_as_resolved": "12%"}, "Young's modulus": {"bar": "missed, with an error in a change of 21% (23% among films), against a bar of 11% and 64% for predicting no change", "least_change_taken_as_resolved": "26%"}, "refractive index": {"bar": "missed, with an error in a change of 4.1% among films, against a bar of 3.5% and 19% for predicting no change", "least_change_taken_as_resolved": "7%"}, "dielectric constant κ": {"bar": "missed, with an error in a change of 37% (45% among films), against a bar of 15% and 90% for predicting no change", "least_change_taken_as_resolved": "57%"}, "Tauc gap": {"bar": "missed, with an error in a change of 23%, against a bar of 9% and 39% for predicting no change", "least_change_taken_as_resolved": "26%"}, "mean bond length": {"bar": "missed, with an error in a change of 2.7% among films, against a bar of 2% and 22% for predicting no change", "least_change_taken_as_resolved": "4%"}, "mean coordination number": {"bar": "missed, with an error in a change of 13% (15% among films), against a bar of 10% and 69% for predicting no change", "least_change_taken_as_resolved": "17%"}}}, "atoms_in_the_cell": {"Nb": 13, "O": 73, "Ta": 9, "Ti": 9}, "density_g_per_cm3": 5.413, "youngs_modulus_gpa": 92.044, "mean_coordination": 5.516, "mean_bond_length_angstrom": 1.937, "formation_energy_ev_per_atom": -3.011, "bulk_modulus_gpa": 76.256, "shear_modulus_gpa": 35.434, "failures": [], "structure_from_the_learned_potential": {"cubic_cell_side_angstrom": 11.125, "positions_angstrom": {"Nb": [[2.071, 4.473, 9.453], [1.075, 8.303, 6.359], [7.236, 2.928, 3.312], [7.78, 9.207, 8.15], [2.148, 4.829, 6.314], [3.7, 6.079, 1.905], [8.815, 7.709, 2.358], [8.028, 3.887, 0.421], [10.843, 9.754, 0.705], [3.793, 7.853, 8.767], [0.937, 1.524, 10.928], [5.549, 0.679, 7.22], [3.766, 10.005, 4.357]], "O": [[8.945, 6.418, 3.833], [2.508, 2.031, 0.578], [10.734, 7.989, 7.555], [4.157, 10.267, 2.516], [7.716, 4.176, 7.009], [10.0, 10.706, 4.751], [3.252, 8.032, 1.207], [6.529, 6.542, 5.312], [1.833, 0.091, 4.028], [10.976, 4.945, 3.089], [1.898, 7.904, 8.539], [8.556, 2.452, 1.604], [5.893, 1.805, 2.251], [8.371, 1.262, 3.708], [0.903, 5.801, 10.56], [0.297, 4.446, 5.863], [1.257, 0.772, 9.128], [1.123, 5.56, 8.092], [4.288, 7.877, 7.014], [1.823, 1.627, 6.29], [8.897, 10.682, 8.615], [9.705, 5.944, 8.938], [6.769, 10.524, 3.191], [7.067, 0.367, 5.973], [4.102, 6.48, 3.642], [6.16, 3.5, 4.691], [10.335, 0.24, 10.862], [7.423, 7.097, 1.405], [7.427, 5.495, 10.129], [10.684, 0.078, 2.378], [0.605, 9.069, 2.3], [3.723, 3.889, 10.274], [2.076, 6.694, 5.94], [3.312, 1.937, 3.131], [3.725, 9.402, 9.918], [7.557, 7.257, 7.57], [6.782, 1.172, 8.787], [4.367, 0.148, 5.611], [1.685, 10.589, 0.445], [3.489, 6.057, 9.387], [2.538, 3.808, 4.785], [10.427, 7.04, 1.602], [1.95, 5.641, 1.724], [9.637, 4.798, 0.545], [0.156, 2.321, 3.908], [1.612, 10.022, 6.92], [11.014, 8.461, 10.435], [8.821, 3.62, 4.338], [5.172, 6.215, 0.56], [5.709, 9.271, 0.667], [4.151, 4.173, 1.882], [5.859, 5.043, 8.252], [4.476, 0.476, 0.554], [5.545, 7.321, 9.553], [9.277, 6.084, 6.174], [8.726, 2.68, 10.07], [6.141, 9.903, 8.005], [2.68, 3.736, 7.774], [5.026, 8.72, 4.705], [9.109, 9.331, 1.356], [6.158, 3.57, 10.917], [3.941, 0.425, 8.16], [7.83, 8.516, 9.963], [11.014, 8.436, 4.957], [5.286, 2.527, 6.999], [7.429, 0.265, 0.291], [8.224, 8.71, 3.931], [8.262, 9.176, 6.235], [11.079, 2.407, 1.19], [2.278, 8.93, 4.646], [0.835, 3.16, 9.921], [7.184, 4.392, 2.156], [4.315, 5.232, 6.134]], "Ta": [[10.012, 4.941, 4.703], [7.977, 5.569, 8.247], [8.257, 0.892, 9.852], [8.128, 10.641, 4.645], [3.419, 9.79, 0.614], [6.046, 11.043, 1.557], [1.888, 2.015, 4.457], [0.164, 7.005, 9.152], [5.265, 5.069, 10.082]], "Ti": [[4.046, 2.399, 1.596], [0.076, 5.474, 1.334], [0.423, 9.987, 3.851], [6.515, 7.814, 11.022], [8.182, 7.378, 5.462], [5.86, 4.126, 6.465], [10.098, 1.731, 2.586], [4.772, 6.943, 5.349], [2.178, 0.462, 7.662]]}}, "structure_relaxed_by_dft": {"cubic_cell_side_angstrom": 11.081, "positions_angstrom": {"Nb": [[2.046, 4.446, 9.434], [1.061, 8.282, 6.389], [7.188, 2.91, 3.276], [7.827, 9.164, 8.136], [2.144, 4.806, 6.294], [3.682, 6.05, 1.901], [8.814, 7.643, 2.358], [7.969, 3.904, 0.392], [10.786, 9.711, 0.73], [3.776, 7.835, 8.707], [0.902, 1.537, 10.922], [5.609, 0.689, 7.287], [3.724, 10.027, 4.338]], "O": [[8.985, 6.397, 3.88], [2.485, 2.03, 0.582], [10.621, 7.98, 7.571], [4.151, 10.248, 2.479], [7.667, 4.092, 6.932], [9.975, 10.666, 4.694], [3.215, 7.996, 1.204], [6.531, 6.544, 5.273], [1.837, 0.103, 3.948], [10.902, 4.872, 3.091], [1.864, 7.869, 8.474], [8.521, 2.465, 1.583], [5.883, 1.78, 2.194], [8.33, 1.238, 3.648], [0.932, 5.784, 10.54], [0.296, 4.371, 5.878], [1.282, 0.802, 9.123], [1.092, 5.531, 8.065], [4.247, 7.9, 6.953], [1.851, 1.642, 6.246], [8.911, 10.668, 8.545], [9.656, 5.886, 8.951], [6.713, 10.453, 3.192], [7.014, 0.368, 5.936], [4.085, 6.46, 3.632], [6.067, 3.459, 4.633], [10.221, 0.282, 10.815], [7.419, 7.024, 1.411], [7.363, 5.537, 10.088], [10.691, 0.117, 2.303], [0.567, 9.001, 2.316], [3.671, 3.913, 10.32], [2.037, 6.664, 5.912], [3.35, 1.938, 3.098], [3.665, 9.379, 9.853], [7.542, 7.23, 7.544], [6.812, 1.153, 8.763], [4.333, 0.15, 5.587], [1.644, 10.555, 0.457], [3.49, 6.015, 9.263], [2.52, 3.835, 4.721], [10.406, 6.961, 1.607], [1.942, 5.569, 1.76], [9.584, 4.805, 0.498], [0.149, 2.312, 3.926], [1.564, 10.021, 6.95], [10.973, 8.436, 10.421], [8.742, 3.568, 4.343], [5.138, 6.208, 0.527], [5.693, 9.202, 0.631], [4.186, 4.168, 1.886], [5.875, 5.048, 8.183], [4.458, 0.458, 0.499], [5.516, 7.328, 9.484], [9.211, 5.985, 6.225], [8.698, 2.702, 10.003], [6.175, 9.839, 7.993], [2.678, 3.706, 7.758], [4.949, 8.696, 4.652], [9.054, 9.287, 1.372], [6.123, 3.548, 10.819], [3.953, 0.401, 8.135], [7.859, 8.463, 9.945], [10.915, 8.364, 4.995], [5.252, 2.517, 6.995], [7.417, 0.249, 0.284], [8.213, 8.665, 3.914], [8.238, 9.151, 6.2], [11.041, 2.524, 1.206], [2.188, 8.95, 4.699], [0.787, 3.152, 9.886], [7.133, 4.388, 2.125], [4.291, 5.232, 6.108]], "Ta": [[9.963, 4.86, 4.726], [7.963, 5.515, 8.16], [8.34, 0.883, 9.868], [8.088, 10.59, 4.61], [3.387, 9.756, 0.598], [6.013, 10.967, 1.535], [1.913, 2.024, 4.41], [0.146, 6.961, 9.128], [5.238, 5.085, 10.001]], "Ti": [[4.06, 2.409, 1.544], [0.079, 5.364, 1.337], [0.447, 9.9, 3.89], [6.528, 7.745, 10.968], [8.189, 7.355, 5.464], [5.828, 4.089, 6.404], [10.064, 1.74, 2.576], [4.765, 6.934, 5.319], [2.191, 0.498, 7.643]]}}, "run_times": ["melt and quench on the learned potential PET-MAD-S 1.6 (with VASP's single points, to correct its pressure), 6 runs (97 to 104 atoms): 5,485 to 7,950 s each on 4 vCPUs (AMD EPYC).", "r²SCAN+rVV10 relaxation in VASP, 6 runs (97 to 104 atoms): 527 to 4,444 s each on 16 vCPUs (AMD EPYC, Intel Xeon).", "r²SCAN response to a field in VASP, 4 runs (97 to 104 atoms): 2,332 to 4,126 s each on 16 vCPUs (AMD EPYC).", "r²SCAN+rVV10 force constants in VASP, 4 runs (97 to 104 atoms): 652 to 984 s each on 16 vCPUs (AMD EPYC, Intel Xeon).", "r²SCAN+rVV10 elastic constants in VASP, 6 runs (97 to 104 atoms): 1,069 to 1,908 s each on 16 vCPUs (AMD EPYC, Intel Xeon).", "HSE06 levels in VASP, 4 runs (97 to 104 atoms): 215 to 419 s each on 16 vCPUs (AMD EPYC, Intel Xeon).", "r²SCAN optical spectrum in VASP, 4 runs (97 to 104 atoms): 620 to 674 s each on 16 vCPUs (AMD EPYC, Intel Xeon).", "r²SCAN response to a field in VASP (again, by damped steps, as the Born charges had missed their sum rule) (104 atoms): 5,917 s on 16 vCPUs (AMD EPYC)."]}